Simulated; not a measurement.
{"title": "Si(SiH₃)₄(g) → Si(SiH₃)₃* + SiH₃*, at neighbouring atoms of two dimers in one row (bare Si and bare Si) on otherwise H-covered Si(001)-2×1", "sort": "dissociative adsorption", "process": "epitaxy on Si from the vapour, or its doping, pretreatment or contamination", "equation": "Si(SiH₃)₄(g) → Si(SiH₃)₃* + SiH₃*", "surface": "H-covered Si(001)-2×1: rows of dimers, eight to a cell. Each dangling bond bears H, except at the reacting site. The site is neighbouring atoms of two dimers in one row (Si and Si), which are bare. What it costs to uncover a site isn't counted. In the equation, * marks a group on the surface.", "molecules": ["neopentasilane"], "series": [{"series": "dissociative adsorption, as the reaction changes (crystal: Si; face: (001)-2×1; cover of the other sites: H; at neighbouring atoms of two dimers in one row (bare Si and bare Si))", "what_changes": "the reaction", "here": "Si(SiH₃)₄(g) → Si(SiH₃)₃* + SiH₃*"}, {"series": "dissociative adsorption, as the site changes (reaction: Si(SiH₃)₄(g) → Si(SiH₃)₃* + SiH₃*; crystal: Si; face: (001)-2×1; cover of the other sites: H)", "what_changes": "the site", "here": "at neighbouring atoms of two dimers in one row (bare Si and bare Si)"}], "method": {"slab": "The slab has 7 atomic layers, and was built at the bulk's r²SCAN+rVV10 lattice constants. Its lowest two layers are held, as is the underside's ending of H. The top's reconstruction and cover were chosen, and weren't tested against others. For this record DFT relaxed all but the 64 held atoms of the slab's 158 (Si₁₁₂H₄₆), in a periodic cell of 15.37 by 15.37 Å at 90° (2.36 nm²) that is 30 Å high.", "dft": "Plane-wave PAW DFT in our DFT code, with a cutoff of 510 eV (around which the plane waves fade out), the single k-point (0.25, 0.25), Gaussian smearing of 0.02 eV and a dipole correction. Each gas is one molecule in a box, at the same cutoff. Structures were converged on r²SCAN+rVV10's own forces, to 0.03 eV/Å unless a doubt says otherwise, by our optimiser, in which a learned potential only chooses the next point. Each energy is then a single point with a search for lower electronic states, magnetic ones included. The values in HSE06-D3(BJ), rev-vdW-DF2 and RPBE are such single points on r²SCAN+rVV10's structures, and not those methods' own minima or saddles. RPBE has no dispersion term, so can put a state that dispersion binds, as it does a large adsorbed molecule, far too high.", "search": "Paths were searched with the potential PET-MAD (PET-MAD-S 1.6, learned from r²SCAN without spin), with D3(BJ) added. From 2 choices of reacting atoms it relaxed 301 poses with the bonds half made, tried to climb from 20 of them to saddles, and drove the bonds from 78 other starts, and found 2 paths, repeats included. 2 of the lowest paths were then tried in DFT. The record gives one that runs downhill from the gas if there is one, and otherwise the lowest, preferring those without side reactions. Each saddle has a negative curvature in DFT, and was followed down on both sides. A lower path, or another reaction altogether, may exist. Any barrier between the gas and the path's start wasn't searched for in DFT.", "zero_point_terms": "They are harmonic, from the vibrations of 15 atoms at and around the reacting bonds, with all the others held. Each is for r²SCAN+rVV10's own states, and needn't suit a method whose value is between others. None is given for a value whose free molecule isn't wholly among those atoms."}, "known_errors": ["This sort of step missed our check against measurements. Against 3 measured activation energies of hydrides' and HCl's sticking on Si(001) and Ge(001), with zero-point terms added and the lowest of our mechanisms for each, r²SCAN+rVV10 was off by 0.33 eV on average (98% of their mean size), and too low in each. On the same structures the error was 0.26 eV (77%) in HSE06-D3(BJ), 0.21 eV (62%) in rev-vdW-DF2, 0.19 eV (57%) in RPBE. An apparent activation energy of sticking is only a rough measure of the saddle's energy from the gas.", "In 94 random steps of this kind, a second search with two to four times the tries found a path more than 0.1 eV lower, or one with no barrier, in 6, where barriers averaged 1.0 eV. Six slower ones hadn't ended, and neither search can find a mechanism that wasn't among its routes.", "On our structures, mostly of non-metals, VASP's single points repeated 133 of r²SCAN+rVV10's barriers to 0.008 eV on average (1% of their mean size), and 159 reaction energies to 0.012 eV (1%). A finer k-mesh moved such values by under 0.01 eV on average (under 1%), and by 0.17 eV at most.", "Energies are electronic ones, extrapolated to no smearing, with no zero-point, thermal or entropy terms and no spin–orbit coupling. They hold for this slab and coverage, and the slab's size wasn't varied for this case."], "doubts": ["Some of these results are doubtful; see the notes after them."], "reacting_bonds": {"site_and_mechanism": "Si(SiH₃)₃ goes to a surface Si atom and SiH₃ to the other", "bonds_to_form": ["Si159–Si11", "Si160–Si15"], "bonds_to_break": ["Si159–Si160"]}, "outcome": "One saddle was found on the path.", "values": [{"quantity": "barrier", "definition": "The energy of the saddle less that of the path's start.", "eV": {"r²SCAN+rVV10": 0.52, "HSE06-D3(BJ)": 0.52, "rev-vdW-DF2": 0.47, "RPBE": 0.73}, "agreement": "The slab's 3 methods with dispersion span 0.05 eV, or 10% of r²SCAN+rVV10's value.", "zero_point_term_to_add_eV": {"r²SCAN+rVV10": -0.03}}, {"quantity": "saddle's energy from the gas", "definition": "The energy of the saddle less that of the reactants apart. It's negative where the saddle lies below the gas's level.", "eV": {"r²SCAN+rVV10": -0.09, "HSE06-D3(BJ)": -0.42, "rev-vdW-DF2": -0.21, "RPBE": 1.2}, "agreement": "The slab's 3 methods with dispersion agree on the sign, and span 0.33 eV. RPBE, without dispersion, has the opposite sign to r²SCAN+rVV10."}, {"quantity": "reverse barrier", "definition": "The energy of the saddle less that of the path's end.", "eV": {"r²SCAN+rVV10": 2.73, "HSE06-D3(BJ)": 2.83, "rev-vdW-DF2": 2.62, "RPBE": 2.6}, "agreement": "The slab's 3 methods with dispersion span 0.21 eV, or 8% of r²SCAN+rVV10's value.", "zero_point_term_to_add_eV": {"r²SCAN+rVV10": -0.07}}, {"quantity": "largest rise", "definition": "Each method's own largest rise from one state to a later one, between the reactants and the products, among the states that it calculated. In r²SCAN+rVV10 it's from the path's start to the saddle.", "eV": {"r²SCAN+rVV10": 0.52, "HSE06-D3(BJ)": 0.52, "rev-vdW-DF2": 0.47, "RPBE": 1.2}, "agreement": "The slab's 3 methods with dispersion span 0.05 eV, or 10% of r²SCAN+rVV10's value.", "zero_point_term_to_add_eV": {"r²SCAN+rVV10": -0.03}}, {"quantity": "adsorption energy", "definition": "The energy of the path's start less that of the reactants apart. It's negative where the gas binds, before it reacts. Only places near the reacting sites were searched.", "eV": {"r²SCAN+rVV10": -0.6, "HSE06-D3(BJ)": -0.94, "rev-vdW-DF2": -0.68, "RPBE": 0.47}, "agreement": "The slab's 3 methods with dispersion agree on the sign, and span 0.34 eV, or 57% of r²SCAN+rVV10's value. RPBE, without dispersion, has the opposite sign to r²SCAN+rVV10."}, {"quantity": "reaction energy", "definition": "The energy of the path's end less that of the reactants apart. It's negative where the step releases energy. The product is the minimum in which this path ends, and may not be the lowest.", "eV": {"r²SCAN+rVV10": -2.82, "HSE06-D3(BJ)": -3.25, "rev-vdW-DF2": -2.84, "RPBE": -1.4}, "agreement": "The slab's 3 methods with dispersion agree on the sign, and span 0.43 eV, or 15% of r²SCAN+rVV10's value. RPBE, without dispersion, has the same sign as r²SCAN+rVV10."}], "rate_constants": {"about": "log₁₀ of rates in s⁻¹ over one saddle at one site, by harmonic transition-state theory. Each takes its method's energies, and r²SCAN+rVV10's quantum vibrations of the atoms that the zero-point terms cover, with those under 50 cm⁻¹ raised to that. The spread is that of the methods with dispersion. It isn't the whole error, since tunnelling, other paths, anharmonic motion and the other atoms' entropy are left out. None is given where a barrier is too low for the theory, or from a molecule that the method binds by under 3kT. They haven't been checked against measurements, and aren't rates of growth or etching.", "tables": [{"of": "From the path's start over the saddle. The molecule can desorb instead, so this doesn't rank gases by how readily they react.", "rates": [{"celsius": 400, "log10_per_second": {"r²SCAN+rVV10": 8.8, "HSE06-D3(BJ)": 8.8, "rev-vdW-DF2": 9.2, "RPBE": null}, "spread_in_decades": 0.4}, {"celsius": 600, "log10_per_second": {"r²SCAN+rVV10": 9.7, "HSE06-D3(BJ)": 9.7, "rev-vdW-DF2": 10.0, "RPBE": null}, "spread_in_decades": 0.3}, {"celsius": 800, "log10_per_second": {"r²SCAN+rVV10": 10.2, "HSE06-D3(BJ)": 10.2, "rev-vdW-DF2": 10.5, "RPBE": null}, "spread_in_decades": 0.3}, {"celsius": 1000, "log10_per_second": {"r²SCAN+rVV10": 10.6, "HSE06-D3(BJ)": 10.6, "rev-vdW-DF2": 10.8, "RPBE": null}, "spread_in_decades": 0.2}]}, {"of": "Backwards from the path's end over the saddle.", "rates": [{"celsius": 400, "log10_per_second": {"r²SCAN+rVV10": -6.8, "HSE06-D3(BJ)": -7.6, "rev-vdW-DF2": -6.0, "RPBE": -5.8}, "spread_in_decades": 1.6}, {"celsius": 600, "log10_per_second": {"r²SCAN+rVV10": -2.2, "HSE06-D3(BJ)": -2.7, "rev-vdW-DF2": -1.5, "RPBE": -1.4}, "spread_in_decades": 1.2}, {"celsius": 800, "log10_per_second": {"r²SCAN+rVV10": 0.7, "HSE06-D3(BJ)": 0.3, "rev-vdW-DF2": 1.3, "RPBE": 1.4}, "spread_in_decades": 1.0}, {"celsius": 1000, "log10_per_second": {"r²SCAN+rVV10": 2.8, "HSE06-D3(BJ)": 2.4, "rev-vdW-DF2": 3.2, "RPBE": 3.3}, "spread_in_decades": 0.8}]}]}, "states": {"about": "All of these are r²SCAN+rVV10's, unless a key names another method. An atom's number is its place in the cell, and a bonded neighbour is any atom within about 1.3 times the sum of the covalent radii, which at a saddle can be a mere contact. Energies count from the surface before the step, with any arriving gas far away. An imaginary wavenumber is from DFT's curvature along a direction that the optimiser's model gave, so its size is a lower limit. Stiff vibrations are the harmonic ones above 1300 cm⁻¹, of the atoms around the reacting bonds alone. Bader's charges are left out where their basins were doubtful, and on a slab with covalent bonds between like atoms, where their signs can mislead. Löwdin's are on another scale, and are too positive by the electrons that their orbitals miss, as their mean shows. Atoms' moments are Hirshfeld's. A slab's gap and edges are those of the whole thin slab at its k-points, surface states and underside included, so they aren't the material's own. Those points omit Γ, so they can overstate even the slab's gap, and serve only to compare states. Where a molecule has no bound empty level, its LUMO is a state of its box. The dipole is the whole cell's, and is positive where its positive end is on top.", "in_order": [{"state": "the surface before the step", "is": "a minimum", "bonded_neighbours_Å": {"Si11": "Si27 2.34, Si23 2.34, Si12 2.40", "Si15": "Si31 2.34, Si27 2.34, Si16 2.40"}, "loewdin_charges_e": {"Si11": 0.03, "Si15": 0.02, "mean of all atoms": 0.04}, "moments_muB": {"cell": 0.0, "Si15": -0.57, "Si11": 0.57}, "gap_eV": {"r²SCAN+rVV10": 1.24, "HSE06-D3(BJ)": 1.55}, "band_edges_from_the_vacuum_eV": {"r²SCAN+rVV10": {"highest_filled": -5.13, "lowest_empty": -3.89}, "HSE06-D3(BJ)": {"highest_filled": -5.3, "lowest_empty": -3.74}}, "dipole_e_Å": 0.19}, {"state": "the arriving gas", "is": "a molecule of Si₅H₁₂", "lengths_Å": {"Si159–Si160": 2.34}, "stiff_vibrations_per_cm": [2206, 2215, 2215], "bonded_neighbours_Å": {"Si159": "Si168 2.34, Si172 2.34, Si164 2.34, Si160 2.34", "Si160": "H162 1.49, H163 1.49, H161 1.49, Si159 2.34"}, "loewdin_charges_e": {"Si159": -0.07, "Si160": 0.41, "mean of all atoms": 0.05}, "homo_lumo_gap_eV": {"r²SCAN+rVV10": 6.25, "HSE06-D3(BJ)": 6.84}}, {"state": "the path's start", "is": "a minimum", "energy_eV": -0.6, "lengths_Å": {"Si159–Si11": 4.01, "Si160–Si15": 3.87, "Si159–Si160": 2.35}, "stiff_vibrations_per_cm": [2159, 2177, 2185], "bonded_neighbours_Å": {"Si11": "Si27 2.34, Si23 2.34, Si12 2.40", "Si15": "Si27 2.34, Si31 2.34, Si16 2.40", "Si159": "Si168 2.34, Si164 2.34, Si172 2.34, Si160 2.35", "Si160": "H162 1.49, H163 1.49, H161 1.49, Si159 2.35"}, "loewdin_charges_e": {"Si11": 0.01, "Si15": 0.02, "Si159": -0.07, "Si160": 0.39, "mean of all atoms": 0.04}, "moments_muB": {"cell": 0.0, "Si15": -0.51, "Si11": 0.46}, "gap_eV": {"r²SCAN+rVV10": 1.17, "HSE06-D3(BJ)": 1.48}, "dipole_e_Å": 0.18}, {"state": "the saddle", "is": "a saddle", "energy_eV": -0.09, "lengths_Å": {"Si159–Si11": 2.54, "Si160–Si15": 3.0, "Si159–Si160": 2.45}, "angles_deg": {"Si160–Si159–Si11": 83, "Si159–Si160–Si15": 125}, "imaginary_wavenumber_per_cm": 295, "stiff_vibrations_per_cm": [2167, 2210, 2222], "bonded_neighbours_Å": {"Si11": "Si23 2.36, Si27 2.39, Si12 2.42, Si159 2.54", "Si15": "Si31 2.35, Si27 2.37, Si16 2.40", "Si159": "Si168 2.34, Si164 2.36, Si160 2.45, Si172 2.47, Si11 2.54", "Si160": "H162 1.48, H161 1.48, H163 1.48, Si159 2.45"}, "loewdin_charges_e": {"Si11": 0.01, "Si15": 0.01, "Si159": -0.06, "Si160": 0.41, "mean of all atoms": 0.04}, "moments_muB": {"cell": 0.0, "Si15": -0.39, "Si172": 0.19, "Si11": 0.16}, "gap_eV": {"r²SCAN+rVV10": 0.66, "HSE06-D3(BJ)": 0.93}, "dipole_e_Å": 0.29}, {"state": "the path's end", "is": "a minimum", "energy_eV": -2.82, "lengths_Å": {"Si159–Si11": 2.37, "Si160–Si15": 2.33, "Si159–Si160": 4.63}, "stiff_vibrations_per_cm": [2190, 2204, 2218], "bonded_neighbours_Å": {"Si11": "Si23 2.36, Si27 2.37, Si159 2.37, Si12 2.43", "Si15": "Si160 2.33, Si31 2.36, Si27 2.37, Si16 2.40", "Si159": "Si168 2.34, Si164 2.35, Si172 2.35, Si11 2.37", "Si160": "H162 1.48, H161 1.49, H163 1.49, Si15 2.33"}, "loewdin_charges_e": {"Si11": 0.03, "Si15": -0.01, "Si159": -0.06, "Si160": 0.4, "mean of all atoms": 0.04}, "gap_eV": {"r²SCAN+rVV10": 1.97, "HSE06-D3(BJ)": 2.43}, "dipole_e_Å": 0.2}]}, "structures": {"about": "Positions in Å of the reacting groups and the atoms that hold them, with the vacuum along +z. The slab is periodic in its plane, so two bonded atoms may be printed a cell apart. The minima and saddles are r²SCAN+rVV10's.", "the path's start": "Si11 8.43 7.69 14.93; Si12 10.83 7.69 14.98; Si15 8.42 11.54 14.92; Si16 10.82 11.53 14.98; Si23 7.79 5.75 13.77; Si27 7.77 9.61 13.78; Si31 7.79 13.47 13.76; Si159 7.09 7.12 18.66; Si160 6.96 9.25 17.68; H161 8.30 9.73 17.25; H162 6.04 9.28 16.51; H163 6.44 10.22 18.69; Si164 5.60 5.61 17.70; H165 5.91 4.23 18.15; H166 4.20 5.93 18.10; H167 5.69 5.65 16.21; Si168 9.25 6.24 18.59; H169 9.32 5.05 19.49; H170 9.63 5.79 17.22; H171 10.24 7.25 19.05; Si172 6.52 7.34 20.92; H173 6.53 6.01 21.59; H174 7.48 8.23 21.62; H175 5.16 7.92 21.05", "the saddle": "Si11 8.39 7.67 15.07; Si12 10.81 7.70 14.99; Si15 8.41 11.56 14.97; Si16 10.81 11.54 14.97; Si23 7.80 5.77 13.79; Si27 7.81 9.60 13.78; Si31 7.78 13.47 13.77; Si159 7.62 7.48 17.48; Si160 7.55 9.93 17.34; H161 8.95 10.09 16.88; H162 6.41 10.13 16.42; H163 7.35 10.71 18.59; Si164 5.93 5.84 17.35; H165 6.39 4.66 18.13; H166 4.67 6.33 17.95; H167 5.66 5.43 15.94; Si168 9.51 6.50 18.47; H169 9.06 5.74 19.67; H170 10.19 5.57 17.54; H171 10.47 7.55 18.90; Si172 6.69 7.99 19.71; H173 6.31 6.71 20.37; H174 7.69 8.70 20.55; H175 5.48 8.84 19.57", "the path's end": "Si11 8.36 7.67 15.06; Si12 10.79 7.68 15.01; Si15 8.44 11.57 15.00; Si16 10.84 11.54 14.95; Si23 7.80 5.77 13.77; Si27 7.79 9.61 13.83; Si31 7.82 13.47 13.74; Si159 7.43 7.50 17.23; Si160 8.14 12.07 17.26; H161 8.53 10.92 18.11; H162 6.78 12.53 17.63; H163 9.10 13.17 17.52; Si164 6.05 5.61 17.44; H165 6.68 4.51 18.22; H166 4.79 6.00 18.14; H167 5.69 5.10 16.09; Si168 9.13 7.32 18.82; H169 8.54 7.19 20.18; H170 9.95 6.11 18.54; H171 10.01 8.51 18.80; Si172 5.97 9.24 17.84; H173 4.62 8.69 18.13; H174 6.44 9.94 19.06; H175 5.83 10.22 16.73"}, "notes_on_the_results": {"doubts": ["Another proposed path, which might be lower, came to nothing in DFT. It reacted in another way first."]}, "run_times": ["relaxations with the learned potential PET-MAD and D3(BJ) (158 atoms): 51 s on 8 vCPUs (AMD EPYC).", "r²SCAN+rVV10 relaxation in our DFT code, with the learned potential PET-MAD choosing the steps, 11 runs (158 to 175 atoms): 43 to 257 s each on 16 vCPUs (AMD EPYC, Intel Xeon).", "r²SCAN+rVV10 single point in our DFT code, with a search for lower electronic states, 14 runs (158 to 175 atoms): 180 to 459 s each on 16 vCPUs (AMD EPYC, AMD EPYC 9755, Intel Xeon, Intel Xeon 6975P-C).", "search for the step's paths with the learned potential PET-MAD and D3(BJ), 2 runs (175 atoms): 7,327 to 16,442 s each on 16 vCPUs (AMD EPYC, Intel Xeon).", "search for the lowest product with the learned potential PET-MAD and D3(BJ) (175 atoms): 855 s on 16 vCPUs (AMD EPYC).", "r²SCAN+rVV10 relaxation of a molecule in our DFT code, with the learned potential PET-MAD choosing the steps (17 atoms): 81 s on 8 vCPUs (Intel Xeon).", "r²SCAN+rVV10 single point of a molecule in our DFT code, with a search for lower electronic states (17 atoms): 62 s on 8 vCPUs (Intel Xeon).", "rev-vdW-DF2 single point of a molecule in our DFT code, with a search for lower electronic states (17 atoms): 40 s on 8 vCPUs (Intel Xeon).", "RPBE single point of a molecule in our DFT code, with a search for lower electronic states (17 atoms): 18 s on 8 vCPUs (Intel Xeon).", "HSE06-D3(BJ) single point of a molecule in our DFT code, with a search for lower electronic states (17 atoms): 49 s on 8 vCPUs (Intel Xeon).", "ωB97M-V single point of a molecule in our DFT code, with a search for lower electronic states (17 atoms): 479 s on 8 vCPUs (Intel Xeon).", "rev-vdW-DF2 single point in our DFT code, with a search for lower electronic states, 3 runs (158 to 175 atoms): 58 to 150 s each on 16 vCPUs (AMD EPYC).", "RPBE single point in our DFT code, with a search for lower electronic states, 3 runs (158 to 175 atoms): 67 to 273 s each on 16 vCPUs (AMD EPYC).", "HSE06-D3(BJ) single point in our DFT code, with a search for lower electronic states (158 atoms): 21 s on one H200.", "ωB97M-V single point in our DFT code, with a search for lower electronic states (158 atoms): 83 s on one H200.", "HSE06-D3(BJ) single point in our DFT code, with a search for lower electronic states, 2 runs (158 to 175 atoms): 21 to 23 s each on one H100.", "ωB97M-V single point in our DFT code, with a search for lower electronic states (175 atoms): 73 s on one H100.", "r²SCAN+rVV10 force constants by finite differences in our DFT code, 6 runs (158 to 175 atoms): 1,556 to 9,762 s each on 16 vCPUs (AMD EPYC, Intel Xeon).", "r²SCAN+rVV10 force constants by finite differences in our DFT code (17 atoms): 520 s on 8 vCPUs (Intel Xeon).", "r²SCAN+rVV10 search for saddles and their ends in our DFT code, with the learned potential PET-MAD choosing the steps (175 atoms): 5,626 s on 16 vCPUs (AMD EPYC).", "rev-vdW-DF2 single points on 3 structures in our DFT code, with a search for lower electronic states (175 atoms): 683 s on 16 vCPUs (Intel Xeon).", "RPBE single points on 3 structures in our DFT code, with a search for lower electronic states (175 atoms): 1,264 s on 16 vCPUs (Intel Xeon).", "HSE06-D3(BJ) single points on 3 structures in our DFT code, with a search for lower electronic states (175 atoms): 72 s on one H100."]}